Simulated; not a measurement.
{"formula": "Ta3V8Au", "space_group": "P3m1", "property": "electric field gradients and quadrupole couplings", "method": {"name": "r²SCAN", "program": "dft", "known_error": "These runs use the DFT code's usual PAW data, as the ground state did."}, "notes": ["The gradients are for atoms at rest. Vzz is the tensor's principal value of largest size. A coupling is the size of eQVzz/h, for the isotope's tabulated quadrupole moment Q (Stone, IAEA, INDC(NDS)-0833, 2021). A site's number counts its element's sites in the structure's order.", "Spin–orbit coupling is left out, which can move the gradients at and beside Ta and Au. In our tests it moved some heavy elements' by next to nothing, and Bi's in Bi₂Se₃ by over half.", "The gradients are those of the magnetic state, whose order, uneven filling of the orbitals or slight distortion can give a site a gradient or an asymmetry that the structure's symmetry forbids. Where it makes a site's atoms differ, the largest is given. An NQR line leaves out the hyperfine field of that order, which would split it.", "The remaining notes are on the crystal's structure and ground state.", "r²SCAN can give a metal moments that are too large, or that the real one lacks, and can choose the wrong order."], "caution": "The crystal's structure or ground state is in some doubt; see the notes after the results.", "structure": {"cell": {"a": 5.025, "c": 8.132}, "sites": [["Ta", "1a", 0, 0, 0], ["Ta", "1a", 0, 0, 0.3728], ["Ta", "1b", "1/3", "2/3", 0.495], ["V", "1c", "2/3", "1/3", 0.4385], ["V", "1c", "2/3", "1/3", 0.9372], ["V", "3d", 0.4999, 0.5001, 0.1838], ["V", "3d", 0.8373, 0.1627, 0.6842], ["Au", "1b", "1/3", "2/3", 0.874]], "relaxed_in": "r²SCAN", "starting_structure": "a calculated one from the Alexandria database"}, "values": {"sites": {"Ta1": {"Vzz_1e21_V_per_m2": -6.89, "asymmetry": 0.0, "isotope": "181Ta", "quadrupole_coupling_size_MHz": 528, "highest_NQR_line_MHz": 113}, "Ta2": {"Vzz_1e21_V_per_m2": -2.0, "asymmetry": 0.0, "isotope": "181Ta", "quadrupole_coupling_size_MHz": 153, "highest_NQR_line_MHz": 32.8}, "Ta3": {"Vzz_1e21_V_per_m2": 11.7, "asymmetry": 0.0, "isotope": "181Ta", "quadrupole_coupling_size_MHz": 895, "highest_NQR_line_MHz": 192}, "V1": {"Vzz_1e21_V_per_m2": 1.59, "asymmetry": 0.0, "isotope": "51V", "quadrupole_coupling_size_MHz": 2.01, "highest_NQR_line_MHz": 0.43}, "V2": {"Vzz_1e21_V_per_m2": -0.01}, "V3": {"Vzz_1e21_V_per_m2": 2.72, "asymmetry": 0.61, "isotope": "51V", "quadrupole_coupling_size_MHz": 3.42, "highest_NQR_line_MHz": 0.704}, "V4": {"Vzz_1e21_V_per_m2": 1.77, "asymmetry": 0.32, "isotope": "51V", "quadrupole_coupling_size_MHz": 2.22, "highest_NQR_line_MHz": 0.471}, "Au": {"Vzz_1e21_V_per_m2": 2.69, "asymmetry": 0.0, "Vzz_axis": "along c (towards a neighbouring Ta)", "isotope": "197Au", "quadrupole_coupling_size_MHz": 35.6, "highest_NQR_line_MHz": 17.8}}}, "ground_state": {"method": "r²SCAN", "program": "dft", "energy_above_hull_meV_per_atom": 82, "magnetic_order": "antiferromagnetic", "kind_of_order_is_decided_in_this_method": false}, "notes_on_the_results": {"notes": ["By Löwdin's projections in the DFT code, Au's d orbitals hold 9.46 electrons, and dxy + dx²−y² − (dxz + dyz)/2 − dz² is +0.01, with z along the axis of Vzz. These counts move charge from anions to cations, so they compare only between sites with like neighbours, and to about 0.03 electron. A positive imbalance makes Vzz more positive, but uneven p orbitals, which aren't counted, often outweigh it.", "The gradient at Au is less sure than the known error says. Those of linear gold(I) were 11 to 38% too small, and those of square-planar gold(III) up to 1.9 mm/s off, most of all where the measured one is near zero.", "At Ta1, Ta2, Ta3, V1, V2, V3 and V4, a coarser mesh of k-points may change the gradient by up to a quarter, or by 0.04 × 10²¹ V/m² where it is small.", "At V2 the asymmetry comes out as 0.00, and 51V's coupling and highest NQR line as 0.0066 and 0.0014 MHz. Only Vzz is given as a value, and it shows only that the gradient is near zero, since in a metal so small a one may be mostly the k-mesh's noise.", "The remaining notes are on the crystal's structure and ground state.", "The magnetic order is undecided, since the lowest states are too close to rank with confidence."]}, "run_times": {"this_property": ["r²SCAN single point with electric field gradients (24 atoms, 676 k-points, spin-polarised): 3.0 min on 16 vCPUs (Intel Xeon).", "r²SCAN single point with electric field gradients on a coarser k-mesh as a check (24 atoms, 300 k-points, spin-polarised): 74 s on 16 vCPUs (Intel Xeon).", "r²SCAN single point (24 atoms, 300 k-points, spin-polarised): 2.5 min on 16 vCPUs (AMD EPYC).", "Together these used 1.8 vCPU-hours."]}}